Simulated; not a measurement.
{"formula": "NdMoBO6", "space_group": "P2_1/c", "property": "refractive index and optical absorption", "method": {"name": "r²SCAN by independent particles, moved to HSE06's gap, without excitons, local fields, phonons or spin–orbit coupling", "program": "our DFT code", "known_error": "We have no test with 4f electrons held in the core, and in our tests on 54 other crystals with direct gaps over 1.2 eV, it missed the refractive index measured below the gap by 3% on average."}, "notes": ["The 4f electrons of Nd are held in the core, so every transition from or to them is missing, and the real crystal can absorb light below these onsets.", "The onsets share the error of HSE06's gap. In our tests on 35 oxides of early transition metals to which it gave over 4 eV, HSE06's gap was always wider than the measured one, mostly an edge of absorption, by 1.0 eV on average.", "Coordinates of k are in the reciprocal axes of the conventional cell.", "The remaining notes are on the crystal's structure and ground state.", "Nd is calculated as trivalent, with its 4f electrons held in the core, so their moment and levels are left out. Its PAW file is pslibrary's, regenerated with an added f projector that was set by agreement with VASP.", "The gap in r²SCAN is usually too narrow, but the 4f levels that are left out, above all Pr's and Tb's, can really lie inside a wide gap, and make the real one narrower still."], "structure": {"cell": {"a": 10.204, "b": 4.137, "c": 11.905, "beta": 116.6}, "sites": [["Nd", "4e", 0.1958, 0.2073, 0.0292], ["Mo", "4e", 0.3541, 0.6981, 0.8167], ["B", "4e", 0.0024, 0.6654, 0.8088], ["O", "4e", 0.0016, 0.7274, 0.4137], ["O", "4e", 0.0321, 0.1609, 0.3012], ["O", "4e", 0.2627, 0.7162, 0.4108], ["O", "4e", 0.2572, 0.7128, 0.1488], ["O", "4e", 0.3369, 0.2231, 0.2999], ["O", "4e", 0.4572, 0.2263, 0.1076]], "relaxed_in": "r²SCAN", "starting_structure": "a measured one from the Crystallography Open Database"}, "values": {"refractive_index_at_long_wavelengths": 2.01, "electronic_permittivity": 4.03, "refractive_index_at_589_nm": 2.05, "refractive_index_at_589_nm_by_polarisation": {"along b": 2.05, "at 37° from c": 2.05, "at 10° from a": 2.06}, "birefringence_at_long_wavelengths": 0.01, "birefringence_at_589_nm": 0.011, "abbe_number": 32, "onset_of_direct_absorption_at_1_per_μm_eV": 5.3, "onset_above_band_gap_eV": 0.26, "onset_of_direct_absorption_at_10_per_μm_eV": 5.47, "direct_absorption_at_589_nm_per_μm": 0, "efficiency_of_an_ideal_solar_cell_0.5_μm_thick_by_direct_absorption_percent": 0.0}, "ground_state": {"method": "r²SCAN", "program": "our DFT code", "energy_above_hull_meV_per_atom": 14, "magnetic_order_without_4f_moments": "none"}, "notes_on_the_results": {"notes": ["Every transition is moved up by 1.09 eV, which makes the least direct gap 5.30 eV, as in HSE06. The band gap in HSE06 is 5.04 eV, and without phonons nothing is absorbed between the two.", "The transition across r²SCAN's least direct gap, at a point near k = (0.19, 0, 0.09), is weak: its Kane energy 2|p|²/m is 0.07 eV, as a mean over polarisations. Several states lie at each end, and the Kane energy is summed over those at one end. The first transition at that point whose mean Kane energy is 1 eV or more lies 0.66 eV higher.", "The polarisations' onsets lie close together: their spread, from where one reaches 1 per μm to where all do, is 0.02 eV.", "Up to 12 eV, the mean ε₂, smoothed by 0.1 eV, has peaks of 6.5 at 5.8 eV and 5.4 at 8.9 eV."]}, "run_times": {"this_property": ["Our DFT code, HSE06 single point with band energies (36 atoms, 15 k-points, bands at 11 k-points): 6.9 min on 16 vCPUs (AMD EPYC).", "Our DFT code, r²SCAN single point with independent-particle optics (36 atoms, 40 k-points, 20-point k-mesh for the optics, 268 bands, k·p interpolation between the k-points): 46 s on 16 vCPUs (AMD EPYC).", "Our DFT code, r²SCAN single point with independent-particle optics (36 atoms, 40 k-points, 1 k-point for the optics, 100 empty bands): 22 s on 16 vCPUs (AMD EPYC).", "Together these used 2.1 vCPU-hours."]}}